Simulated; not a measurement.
{"formula": "Zr2NiP2", "space_group": "P6_3/mmc", "property": "shifts of the vibrations at Γ with pressure", "method": {"name": "harmonic modes at Γ, from force constants by perturbation theory in r²SCAN, in cells with 2% less and more volume, with the shape and atoms relaxed", "program": "The DFT code, with our own scripts for the modes and their slopes", "known_error": "In our only test on a metal, Sb, the slope was nearly twice the measured one, while in 14 insulators without moments, half of 62 measured slopes, all under 10 cm⁻¹ per GPa, were met within 0.4."}, "notes": ["A Grüneisen parameter is −d ln ν/d ln V, and a slope is that times the frequency over the bulk modulus, both at zero pressure and 0 K.", "In our tests, two codes' Grüneisen parameters differed by up to 0.15 for lines above 170 cm⁻¹, and mostly by up to 0.4 for those from 90 to 150, and none under 90 was compared. For a line near 90 cm⁻¹ that pressure softens fast, they were −5.9 and −4.4.", "In our tests on 20 non-magnetic metals in r²SCAN, 1.5 times the k-points along each axis changed the highest line's Grüneisen parameter by 3% or less in 18, and by 10 and 14% in the other two.", "The k-points can move a metal's low modes far: in our tests a denser mesh raised one by half in one metal, and made a large imaginary one real in another."], "caution": "Some of these results are doubtful; see the notes after them.", "values": {"highest_mode_slope_cm-1_per_GPa": 3.9, "highest_mode_gruneisen_parameter": 1.52, "least_gruneisen_parameter_of_modes_from_50_cm-1": 1.3, "modes": [{"frequency_cm-1": 98, "symmetry": "E2u", "allowed_in": "neither Raman nor infrared", "gruneisen_parameter": 2.2, "slope_cm-1_per_GPa": 1.3, "kinetic_energy_and_motion": "Zr 84%, P 16%"}, {"frequency_cm-1": 100, "symmetry": "E2g", "allowed_in": "Raman", "gruneisen_parameter": 2.1, "slope_cm-1_per_GPa": 1.3, "kinetic_energy_and_motion": "Zr 44%, Ni 39%, P 17%"}, {"frequency_cm-1": 127, "symmetry": "B1g", "allowed_in": "neither Raman nor infrared", "gruneisen_parameter": 1.3, "slope_cm-1_per_GPa": 1.0, "kinetic_energy_and_motion": "Ni 50%, Zr 41%"}, {"frequency_cm-1": 143, "symmetry": "B2u", "allowed_in": "neither Raman nor infrared", "gruneisen_parameter": 1.9, "slope_cm-1_per_GPa": 1.6, "kinetic_energy_and_motion": "Zr 87%"}, {"frequency_cm-1": 162, "symmetry": "E1g", "allowed_in": "Raman", "gruneisen_parameter": 2.2, "slope_cm-1_per_GPa": 2.2, "kinetic_energy_and_motion": "Zr 100%"}, {"frequency_cm-1": 173, "symmetry": "E1u", "allowed_in": "infrared", "gruneisen_parameter": 2.18, "slope_cm-1_per_GPa": 2.3, "kinetic_energy_and_motion": "Ni 53%, Zr 24%, P 23%"}, {"frequency_cm-1": 174, "symmetry": "A2u", "allowed_in": "infrared", "gruneisen_parameter": 1.5, "slope_cm-1_per_GPa": 1.6, "kinetic_energy_and_motion": "Ni 80%, Zr 17%"}, {"frequency_cm-1": 194, "symmetry": "E2g", "allowed_in": "Raman", "gruneisen_parameter": 2.18, "slope_cm-1_per_GPa": 2.6, "kinetic_energy_and_motion": "Zr 56%, Ni 33%"}, {"frequency_cm-1": 205, "symmetry": "A1g", "allowed_in": "Raman", "gruneisen_parameter": 2.05, "slope_cm-1_per_GPa": 2.5, "kinetic_energy_and_motion": "Zr 100%"}, {"frequency_cm-1": 208, "symmetry": "B1g", "allowed_in": "neither Raman nor infrared", "gruneisen_parameter": 1.57, "slope_cm-1_per_GPa": 2.0, "kinetic_energy_and_motion": "Ni 50%, Zr 44%"}, {"frequency_cm-1": 277, "symmetry": "B1g", "allowed_in": "neither Raman nor infrared", "gruneisen_parameter": 1.62, "slope_cm-1_per_GPa": 2.7, "kinetic_energy_and_motion": "P 85%, Zr 15%"}, {"frequency_cm-1": 278, "symmetry": "A2u", "allowed_in": "infrared", "gruneisen_parameter": 1.64, "slope_cm-1_per_GPa": 2.8, "kinetic_energy_and_motion": "P 86%"}, {"frequency_cm-1": 345, "symmetry": "B2u", "allowed_in": "neither Raman nor infrared", "gruneisen_parameter": 1.51, "slope_cm-1_per_GPa": 3.1, "kinetic_energy_and_motion": "P 87%"}, {"frequency_cm-1": 346, "symmetry": "A2u", "allowed_in": "infrared", "gruneisen_parameter": 1.43, "slope_cm-1_per_GPa": 3.0, "kinetic_energy_and_motion": "P 91%"}, {"frequency_cm-1": 365, "symmetry": "E1u", "allowed_in": "infrared", "gruneisen_parameter": 1.66, "slope_cm-1_per_GPa": 3.7, "kinetic_energy_and_motion": "P 85%, Zr 15%"}, {"frequency_cm-1": 366, "symmetry": "E2u", "allowed_in": "neither Raman nor infrared", "gruneisen_parameter": 1.66, "slope_cm-1_per_GPa": 3.7, "kinetic_energy_and_motion": "P 84%, Zr 16%"}, {"frequency_cm-1": 425, "symmetry": "E2g", "allowed_in": "Raman", "gruneisen_parameter": 1.5, "slope_cm-1_per_GPa": 3.9, "kinetic_energy_and_motion": "P 72%, Ni 28%; stretches Ni–P"}, {"frequency_cm-1": 426, "symmetry": "E1u", "allowed_in": "infrared", "gruneisen_parameter": 1.52, "slope_cm-1_per_GPa": 3.9, "kinetic_energy_and_motion": "P 72%, Ni 28%; stretches Ni–P"}], "bulk_modulus_GPa": 165, "percent_change_of_axes_for_1_percent_of_volume": {"a": 0.25, "c": 0.49}}, "structure": {"cell": {"a": 3.753, "c": 13.162}, "sites": [["Zr", "4f", "1/3", "2/3", 0.6102], ["Ni", "2b", 0, 0, 0.25], ["P", "2a", 0, 0, 0], ["P", "2c", "1/3", "2/3", 0.25]], "relaxed_in": "r²SCAN", "starting_structure": "a calculated one from the Materials Project"}, "ground_state": {"method": "r²SCAN", "program": "dft", "energy_above_hull_meV_per_atom": 0, "magnetic_order": "none"}, "notes_on_the_results": {"notes": ["If it's really a metal, free electrons largely hide the infrared lines.", "A separate calculation of its harmonic spectrum, by frozen waves, found no imaginary mode at its own wavevectors."]}, "run_times": {"this_property": ["r²SCAN relaxation in a fixed cell, 7 runs (10 atoms, 676 k-points): from 7 s to 10 s (both of those: 3 steps) on 16 vCPUs (AMD EPYC), summing to 56 s.", "r²SCAN DFPT Γ-point phonons with their ground state, 3 runs (10 atoms, 676 k-points): 6.2 to 7.6 min each on 16 vCPUs (AMD EPYC), summing to 20 min.", "Together these used 5.7 vCPU-hours."]}}